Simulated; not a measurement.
{"formula": "Ta3VSe6", "space_group": "P6_322", "property": "magnetic ground state among collinear orders", "method": {"name": "r²SCAN", "program": "dft", "known_error": "On metals of V to Ni other than oxides and halides in our tests, it told rightly whether a magnet has a net moment or is an antiferromagnet in 82 of 96, made strong magnets' net moments 14% too large on average, and gave moments to 13 of 22 that have no magnetic order. Its competing phases and elements may have used any of our builds. Put on one zero, their energies agreed within 0.13 meV per atom in nine of ten, but about one magnetic run in fifty ended in another state."}, "notes": ["The moments are spins alone, and a site's is that within a sphere whose radius is about 0.4 of its atom's shortest bond.", "A label such as Ta2 counts that element's sites, in the structure's order.", "The values with spin–orbit coupling rest on a further run, with no atom moved and the spins started along c. All the others leave it out.", "Plain r²SCAN's moments in the antiferromagnetic metals that we tested were about right where the measured ones are large, but 1 to 2 μB too high where those are about 2 μB or less. Plain r²SCAN also gives moments, small or large, to many metals that have no magnetic order."], "caution": "Some of these results are doubtful; see the notes after them.", "structure": {"cell": {"a": 6.019, "c": 12.865}, "sites": [["Ta", "2a", 0, 0, 0], ["Ta", "4f", "1/3", "2/3", 0.0002], ["V", "2c", "1/3", "2/3", 0.25], ["Se", "12i", 0.0032, 0.3329, 0.8712]], "relaxed_in": "r²SCAN", "starting_structure": "a calculated one from the Materials Project"}, "values": {"magnetic_order": "antiferromagnetic", "kind_of_order_is_decided_in_this_method": false, "net_moment_μB_per_formula_unit": 0.0, "site_moments_μB": {"Ta2": [0.04, -0.04], "V": [2.02, -2.02]}, "with_spin_orbit": {"sizes_of_spin_moments_μB": {"V": 2.03}}, "without_it_on_the_same_k_points": {"sizes_of_spin_moments_μB": {"V": 2.02}}, "list_of_orders": [{"order": "the ground state's order (spins opposed in 2/3 of the V–V pairs at 6.02 Å and 1/3 at 7.31 Å)", "energy_meV_per_magnetic_atom": -3.4}, {"order": "spins opposed in 2/3 of the V–V pairs at 6.02 Å and half at 7.31 Å", "energy_meV_per_magnetic_atom": -1.6}, {"order": "spins opposed in 2/3 of the V–V pairs at 6.02 Å and 2/3 at 7.31 Å", "energy_meV_per_magnetic_atom": -1.1}, {"order": "parallel spins", "energy_meV_per_magnetic_atom": 0}]}, "ground_state": {"method": "r²SCAN", "program": "dft", "energy_above_hull_meV_per_atom": 0}, "notes_on_the_results": {"notes": ["By their coarse meshes of k-points, the list's energies can be several meV off.", "The magnetic order is undecided, since the lowest states are too close to rank with confidence. One of them has a net moment of 2.1 μB per formula unit, and the values are for another. Spins are opposed in 2/3 of the V–V pairs at 6.02 Å and in 1/3 at 7.31 Å. The spins form (100) layers 1.7 to 3.5 Å apart, two up and two down. With its spins parallel, the net moment is 2.08 μB per formula unit, which counts the spin outside the spheres too.", "This is the lowest state found from seven collinear starts. The list's distances and energies, per V, are from rougher runs with fewer k-points, on the structure relaxed from parallel spins. With the full k-points, and relaxed only where that promised a gain, this state lies 3.8 meV per V below parallel spins. Relaxing this order promised next to no gain, so its structure is the one to which the parallel start relaxed. The list leaves out further states, from +3.3 up.", "The ground state's bands, in r²SCAN, touch or overlap only slightly, and that functional can close a real gap.", "Spin–orbit coupling takes the ground state's density of states at the Fermi level from 0.14 to 0.17 per eV per atom."]}}